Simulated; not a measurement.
{"formula": "Mg2Si", "space_group": "Fm-3m", "property": "barrier to an ion's migration", "of": {"ion": "Mg", "charge": 2, "mechanism": "interstitial", "path": "the easiest"}, "method": {"name": "r²SCAN in a supercell, on paths from nudged elastic bands in the learned potential PET-MAD", "program": "The DFT code, with UPET 0.3.1 and ASE 3.30 for the paths", "known_error": "For insulators' own interstitials we have compared only four barriers with measurements, and plain r²SCAN was 0.2 to 0.4 eV too low for F in three fluorites, and 0.06 for Ag in AgBr."}, "caution": "The crystal's structure or ground state is in some doubt; see the notes after the results.", "values": {"barrier_eV": null}, "structure": {"cell": {"a": 6.338}, "sites": [["Mg", "8c", 0.25, 0.25, 0.25], ["Si", "4a", 0, 0, 0]], "relaxed_in": "r²SCAN", "starting_structure": "a measured one from the Crystallography Open Database"}, "ground_state": {"method": "r²SCAN", "program": "dft", "energy_above_hull_meV_per_atom": 0, "magnetic_order": "none"}, "notes_on_the_results": {"notes": ["No barrier is given, since with the charge of Mg as a simple ion, the interstitial's supercell has no gap left, so either that isn't its charge or the supercell is too small.", "The search ran in the learned potential PET-MAD, in a supercell of 48 atoms that repeats every 11.0 Å, with the crystal's lattice held. The interstitial is made by adding Mg²⁺, against a uniform background charge.", "As the potential relaxes it, without DFT, the interstitial is at (0.00, 0.00, 0.50), with 8 Mg at 2.88 Å and 6 Si at 3.10 Å.", "Energies are counted from the interstitial's lowest form, and the potential's values, with the same correction for the cell's size, are in brackets. Those, and the lengths of the hops, come from structures that the potential relaxed and DFT didn't. The hop calculated in r²SCAN is one in which 2 atoms move together, by 2.74 and 2.74 Å, with its saddle at 1.02 eV (0.99).", "For the lowest interstitial and the saddle at 1.02 eV, DFT's energy is that of a structure which the potential relaxed and DFT didn't. The potential's own energies, on structures that it relaxed and DFT didn't, give 0.99 eV. Taken as they stand, DFT's give a path in all three directions at 1.02 eV, which includes +0.07 eV for the cell's size, from structures that the potential relaxed and DFT didn't. That figure fails a check, so it may be far off, and doesn't count as a value.", "In the supercell the potential has 0.91 eV for the saddle that limits its own easiest path, and on the same structures, with no atom moved, a second potential, PET-OMat, has 0.79 eV.", "The remaining notes are on the crystal's structure and ground state.", "In r²SCAN, a gap as narrow as this crystal's is often half the real one, or less."]}, "run_times": {"this_property": ["The learned potential PET-MAD, relaxations and nudged elastic bands for an interstitial's hops (49 atoms, at least 1 path, minima and saddles relaxed again with 193 atoms): 43 s on 16 vCPUs (Intel Xeon).", "The learned potential PET-MAD, finite-difference Hessian to precondition DFT's steps, 2 runs (49 atoms): 41 to 43 s each on 4 vCPUs (Intel Xeon).", "r²SCAN single point, 2 runs (49 atoms, 2×2×2 k-mesh, charged cell): 47 to 54 s each on 4 vCPUs (Intel Xeon).", "Together these used 24 vCPU-minutes."]}}